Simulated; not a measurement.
{"material": "Y₃Si₅ on GaAs(110)", "family": "semiconductors under one contact", "design": {"semiconductor": "GaAs", "face": "(110)", "contact": "Y3Si5"}, "name": "Y₃Si₅ on GaAs(110)", "semiconductor": "GaAs", "semiconductor_face": "(110)", "contact": "Y3Si5", "contact_structure": "AlB₂ type with ordered vacancies", "contact_space_group": "P-62m", "spin": "none, so any magnetic order is left out", "terminating_element": null, "segregated_element": null, "method": "Periodic cells of alternating semiconductor and contact, each with two interfaces and its own orientation of the contact, which takes the strain. The learned potential PET-MAD chose each cell's endings and arrangement. Our DFT code then relaxed all but the semiconductor's middle in r²SCAN (PAW, 480 eV). A barrier joins r²SCAN's Fermi level to the bulk's HSE06 band edges through the electrostatic potential in that middle, with spin–orbit coupling in the valence edge. It and the interface energy are means of the cell's two interfaces. The interface energy is against the bulk semiconductor and the strained contact, whose strain energy is the learned potential's, at the chemical potentials given, which are in the middle of any range that is left free, and against the pure element for any added atoms. That with no reservoir has each cell at the potentials that favour it least, of those that the two crystals allow. A relaxation has settled once its forces are under 0.12 eV/Å and the next step promises under 0.03 eV, or once they are under 0.35 eV/Å and two steps have gained under 0.03 eV.", "check_against_measurements": {"summary": "The calculated electron barriers were compared with 84 published values, for cleanly laid metals and a few silicides on 16 semiconductors, and their difference between two semiconductors under one contact was 0.42 eV off (root mean square), or 0.38 eV without two partly finished cases. Diamond, SiC, GaN and ZnO were then set aside, as their barriers had been 0.6 to 1.2 eV off in separate checks of changing the contact, and on the other eleven it was 0.30 eV off, against 0.58 eV for predicting none, with barriers that were 0.16 eV too low on average, and nearly 0.4 eV on ZnS, ZnTe and CdTe. The difference between two contacts on one III–V crystal was worse than predicting none, and so was that between two nitrides or other such compounds on Si or Ge. On Ge, counting a later comparison, six of the seven contacts that were calculated under 0.35 eV measure 0.49 to 0.60. The ordered alloys, InAs, GaSb, AlSb, AlP, BP, BAs, BeTe, CdSe, the polar faces of CdS, compound contacts on any of these but Si and Ge, hole barriers, interface energies and the effect of changing the face are unchecked.", "properties": {"electron barrier": {"bar": "missed, with an error in a change of 0.42 eV, against a bar of 0.40 and 1.50 for predicting no change, once two partly finished cases are counted", "least_change_taken_as_resolved": "0.45 eV"}}, "failed": {"a barrier's change between two contacts on one III–V crystal": "an error in a change of 0.22 eV, against a bar of 0.40 and 0.17 for predicting no change", "a barrier's change between two nitrides or other such compounds on Si or Ge": "an error in a change of 0.36 eV, against a bar of 0.40 and 0.26 for predicting no change"}}, "notes": ["arsenic's chemical potential is against its layers as r²SCAN relaxed them, which lie much further apart than in grey arsenic", "every interface is clean and at 0 K; the search lets the outer 3 to 4 Å of each crystal mix, which for a reactive metal can take up most or all of the contact, as that may be only 11 Å thick", "the search is short and can miss the lowest arrangement, and the barriers have no image lowering or band bending", "the k-mesh is shifted to leave out the zone's centre, so states at a band's very edge aren't sampled; a negative barrier means that the Fermi level lies in the band, and its size is rough", "VASP supplied the band edges' small steps from the k-mesh to the true extrema, and the spin–orbit shift"], "caution": "Some of these results are doubtful; see the notes after them.", "electron_barrier_eV": 0.51, "hole_barrier_eV": 0.72, "hse06_band_gap_eV": 1.23, "interface_energy_J_per_m2": -0.07, "interface_energy_with_no_reservoir_J_per_m2": 0.77, "values_are": "means over the cells", "cells_without_a_result": 0, "barrier_standard_error_eV": 0.26, "barrier_standard_error_is": "from the difference between a cell's two interfaces", "chemical_potentials_against_the_elements_eV": {"Ga": -0.45, "As": -0.45, "Y": -0.96, "Si": -0.58}, "cells": [{"contact_face": "(11-20)", "contact_strains_percent": [-1.4, -3.7], "area_angstrom2": 90.9, "formula": "As55Ga53Si40Y33", "electron_barrier_eV": 0.51, "hole_barrier_eV": 0.72, "interface_energy_J_per_m2": -0.07, "rough_electron_barriers_at_the_semiconductors_upper_and_lower_faces_from_the_field_in_its_middle_eV": [0.25, 0.77], "k_mesh": [4, 2, 1], "largest_force_eV_per_angstrom": 0.075, "relaxation_settled": true, "thickest_mixed_layer_angstrom": 3.6, "contact_atoms": 73, "contact_atoms_over_3.6_angstrom_from_the_semiconductors": 53, "structure_from_the_learned_potential": {"lattice_angstrom": [[8.019, 0.0, 0.0], [0.0, 11.341, 0.0], [2.077, 0.892, 43.44]], "species": ["Si", "Si", "Si", "Si", "Si", "Si", "Si", "Si", "Si", "Si", "Y", "Y", "Y", "Y", "Y", "Y", "As", "As", "Ga", "Ga", "Ga", "Y", "As", "As", "Ga", "Ga", "As", "As", "As", "As", "Ga", "Ga", "Ga", "Ga", "Ga", "As", "Ga", "As", "As", "As", "Ga", "As", "Ga", "As", "Ga", "As", "Ga", "As", "Ga", "As", "Ga", "As", "Ga", "As", "Ga", "As", "Ga", "As", "Ga", "As", "Ga", "As", "Ga", "As", "Ga", "As", "Ga", "As", "Ga", "As", "Ga", "As", "Ga", "As", "Ga", "As", "Ga", "As", "Ga", "As", "Ga", "As", "Ga", "As", "Ga", "As", "Ga", "As", "Ga", "As", "Ga", "As", "Ga", "As", "Ga", "As", "As", "As", "As", "As", "Ga", "Ga", "Ga", "Ga", "Ga", "Ga", "As", "As", "Ga", "Ga", "As", "As", "Y", "As", "Ga", "Ga", "As", "Ga", "Y", "Ga", "Ga", "As", "As", "Ga", "As", "As", "As", "Y", "Y", "Y", "Y", "Y", "Y", "Si", "Si", "Si", "Si", "Si", "Si", "Si", "Si", "Si", "Si", "Y", "Y", "Y", "Y", "Y", "Y", "Si", "Si", "Si", "Si", "Si", "Si", "Si", "Si", "Si", "Si", "Y", "Y", "Y", "Y", "Y", "Y", "Si", "Si", "Si", "Si", "Si", "Si", "Si", "Si", "Si", "Si", "Y", "Y", "Y", "Y", "Y", "Y"], "cartesian_positions_angstrom": [[7.996, 4.791, -16.738], [3.986, 4.882, -16.48], [8.009, 8.805, -16.36], [3.992, 0.808, -16.304], [7.999, 0.795, -16.294], [3.98, 8.854, -16.277], [8.0, 6.688, -15.297], [7.998, 2.906, -15.228], [3.987, 2.887, -15.18], [3.984, 6.837, -15.001], [6.125, 8.78, -14.223], [5.997, 4.796, -14.186], [1.97, 4.806, -14.175], [1.849, 8.75, -14.169], [2.003, 0.962, -14.131], [5.981, 0.969, -14.123], [8.002, 10.662, -12.866], [3.995, 10.323, -12.732], [7.903, 6.933, -12.749], [2.046, 2.962, -11.986], [5.959, 2.965, -11.98], [4.065, 7.432, -11.955], [8.003, 4.531, -11.907], [4.0, 4.566, -11.875], [8.011, 11.306, -10.393], [4.003, 11.281, -10.323], [2.0, 1.404, -10.107], [6.007, 1.404, -10.106], [2.028, 7.204, -9.995], [6.022, 7.183, -9.953], [0.022, 5.786, -9.827], [4.014, 5.689, -9.64], [6.048, 2.764, -8.039], [1.976, 2.759, -8.038], [2.008, 8.582, -7.998], [0.002, 10.005, -8.161], [6.015, 8.59, -7.984], [4.009, 9.999, -8.124], [0.007, 4.215, -7.982], [4.01, 4.115, -7.89], [0.0, 0.0, -6.015], [6.015, 7.088, -6.015], [0.0, 5.671, -6.015], [6.015, 1.418, -6.015], [4.01, 0.0, -6.015], [2.005, 7.088, -6.015], [4.01, 5.671, -6.015], [2.005, 1.418, -6.015], [2.005, 2.835, -4.01], [0.0, 9.924, -4.01], [2.005, 8.506, -4.01], [0.0, 4.253, -4.01], [6.015, 2.835, -4.01], [4.01, 9.924, -4.01], [6.015, 8.506, -4.01], [4.01, 4.253, -4.01], [4.01, 5.671, -2.005], [2.005, 1.418, -2.005], [4.01, 11.341, -2.005], [2.005, 7.088, -2.005], [8.019, 5.671, -2.005], [6.015, 1.418, -2.005], [8.019, 11.341, -2.005], [6.015, 7.088, -2.005], [6.015, 8.506, 0.0], [4.01, 4.253, 0.0], [6.015, 2.835, 0.0], [4.01, 9.924, 0.0], [2.005, 8.506, 0.0], [0.0, 4.253, 0.0], [2.005, 2.835, 0.0], [0.0, 9.924, 0.0], [0.0, 0.0, 2.005], [6.015, 7.088, 2.005], [0.0, 5.671, 2.005], [6.015, 1.418, 2.005], [4.01, 0.0, 2.005], [2.005, 7.088, 2.005], [4.01, 5.671, 2.005], [2.005, 1.418, 2.005], [2.005, 2.835, 4.01], [0.0, 9.924, 4.01], [2.005, 8.506, 4.01], [0.0, 4.253, 4.01], [6.015, 2.835, 4.01], [4.01, 9.924, 4.01], [6.015, 8.506, 4.01], [4.01, 4.253, 4.01], [4.01, 5.671, 6.015], [2.005, 1.418, 6.015], [4.01, 0.0, 6.015], [2.005, 7.088, 6.015], [0.0, 5.671, 6.015], [6.015, 1.418, 6.015], [0.0, 0.0, 6.015], [6.015, 7.088, 6.015], [3.995, 4.13, 7.905], [0.018, 4.168, 7.977], [4.029, 10.017, 8.079], [0.006, 9.984, 8.101], [2.045, 8.6, 7.965], [5.998, 8.54, 8.044], [6.026, 2.744, 8.045], [2.001, 2.702, 8.069], [0.155, 5.793, 9.785], [3.648, 5.444, 9.866], [5.917, 6.998, 10.03], [2.03, 7.301, 9.993], [3.973, 11.358, 10.18], [0.022, 11.398, 10.176], [5.997, 1.473, 10.269], [2.042, 1.574, 10.269], [6.125, 4.281, 11.135], [4.24, 9.71, 12.046], [0.746, 5.53, 12.186], [2.423, 3.673, 11.79], [7.784, 9.839, 12.181], [7.067, 7.453, 12.312], [3.697, 6.817, 12.359], [6.024, 1.999, 13.023], [2.027, 9.587, 13.04], [8.048, 3.396, 13.311], [4.269, 3.818, 13.399], [5.92, 10.918, 13.694], [5.974, 7.466, 14.567], [2.07, 11.621, 14.564], [2.073, 7.588, 14.704], [0.041, 5.606, 15.39], [-0.004, 9.466, 15.554], [4.079, 9.48, 15.59], [4.074, 5.658, 15.736], [4.067, 2.008, 15.754], [0.064, 1.957, 15.786], [6.06, 11.383, 16.598], [2.032, 3.876, 16.76], [6.096, 3.87, 16.782], [2.053, 11.307, 16.881], [2.013, 6.042, 17.755], [6.113, 6.026, 17.754], [6.064, 9.329, 17.842], [2.051, 9.178, 17.822], [6.07, 1.928, 18.075], [2.061, 1.953, 18.102], [4.089, 11.329, 18.973], [0.024, 11.331, 18.981], [4.072, 3.825, 19.078], [0.047, 3.822, 19.085], [4.076, 7.638, 19.154], [0.036, 7.662, 19.181], [6.07, 5.694, 20.128], [2.053, 5.693, 20.128], [6.062, 9.732, 20.313], [2.058, 9.738, 20.285], [6.067, 1.549, 20.454], [2.058, 1.453, 20.481], [6.064, 7.642, 21.402], [2.058, 7.647, 21.399], [6.069, 3.739, 21.381], [2.057, 3.711, 21.353], [4.057, 5.693, 22.4], [0.057, 5.694, 22.401], [4.062, 9.43, 22.515], [0.05, 9.43, 22.518], [4.064, 2.001, 22.555], [0.05, 1.998, 22.557], [6.064, 11.378, 23.32], [2.056, 11.386, 23.314], [6.066, 4.115, 23.783], [2.056, 4.109, 23.776], [6.067, 7.288, 23.785], [2.058, 7.254, 23.81], [6.066, 1.935, 24.747], [2.056, 1.943, 24.754], [6.064, 9.472, 24.755], [2.058, 9.46, 24.715], [4.061, 11.383, 25.766], [0.052, 11.377, 25.767], [4.081, 3.772, 25.948], [0.031, 3.772, 25.948], [4.086, 7.654, 25.945], [0.027, 7.658, 25.946]]}, "structure_relaxed_in_r2scan": {"lattice_angstrom": [[8.019, 0.0, 0.0], [0.0, 11.341, 0.0], [2.078, 0.892, 43.45]], "species": ["Si", "Si", "Si", "Si", "Si", "Si", "Si", "Si", "Si", "Si", "Y", "Y", "Y", "Y", "Y", "Y", "As", "As", "Ga", "Ga", "Ga", "Y", "As", "As", "Ga", "Ga", "As", "As", "As", "As", "Ga", "Ga", "Ga", "Ga", "Ga", "As", "Ga", "As", "As", "As", "Ga", "As", "Ga", "As", "Ga", "As", "Ga", "As", "Ga", "As", "Ga", "As", "Ga", "As", "Ga", "As", "Ga", "As", "Ga", "As", "Ga", "As", "Ga", "As", "Ga", "As", "Ga", "As", "Ga", "As", "Ga", "As", "Ga", "As", "Ga", "As", "Ga", "As", "Ga", "As", "Ga", "As", "Ga", "As", "Ga", "As", "Ga", "As", "Ga", "As", "Ga", "As", "Ga", "As", "Ga", "As", "As", "As", "As", "As", "Ga", "Ga", "Ga", "Ga", "Ga", "Ga", "As", "As", "Ga", "Ga", "As", "As", "Y", "As", "Ga", "Ga", "As", "Ga", "Y", "Ga", "Ga", "As", "As", "Ga", "As", "As", "As", "Y", "Y", "Y", "Y", "Y", "Y", "Si", "Si", "Si", "Si", "Si", "Si", "Si", "Si", "Si", "Si", "Y", "Y", "Y", "Y", "Y", "Y", "Si", "Si", "Si", "Si", "Si", "Si", "Si", "Si", "Si", "Si", "Y", "Y", "Y", "Y", "Y", "Y", "Si", "Si", "Si", "Si", "Si", "Si", "Si", "Si", "Si", "Si", "Y", "Y", "Y", "Y", "Y", "Y"], "cartesian_positions_angstrom": [[7.995, 4.785, -16.864], [3.986, 4.88, -16.498], [8.007, 8.733, -16.388], [3.991, 0.881, -16.34], [7.996, 0.879, -16.351], [3.977, 8.799, -16.313], [7.997, 6.625, -15.344], [7.996, 2.958, -15.268], [3.985, 2.917, -15.179], [3.982, 6.802, -15.018], [6.135, 8.748, -14.25], [5.991, 4.794, -14.202], [1.975, 4.801, -14.191], [1.828, 8.722, -14.193], [1.996, 0.959, -14.144], [5.985, 0.965, -14.14], [8.0, 10.644, -12.858], [3.994, 10.335, -12.74], [7.904, 6.91, -12.789], [2.043, 2.953, -11.992], [5.96, 2.96, -11.986], [4.069, 7.451, -11.945], [8.004, 4.532, -11.906], [3.999, 4.563, -11.866], [8.012, 11.313, -10.399], [4.004, 11.308, -10.321], [1.995, 1.412, -10.092], [6.01, 1.412, -10.092], [2.04, 7.201, -9.965], [6.009, 7.181, -9.923], [0.022, 5.807, -9.835], [4.012, 5.691, -9.632], [6.05, 2.766, -8.039], [1.97, 2.762, -8.037], [2.011, 8.588, -7.995], [0.002, 10.011, -8.143], [6.012, 8.598, -7.981], [4.009, 10.012, -8.109], [0.004, 4.222, -7.986], [4.008, 4.108, -7.884], [0.0, 0.0, -6.015], [6.015, 7.088, -6.015], [0.0, 5.671, -6.015], [6.015, 1.418, -6.015], [4.01, 0.0, -6.015], [2.005, 7.088, -6.015], [4.01, 5.671, -6.015], [2.005, 1.418, -6.015], [2.005, 2.835, -4.01], [0.0, 9.924, -4.01], [2.005, 8.506, -4.01], [0.0, 4.253, -4.01], [6.015, 2.835, -4.01], [4.01, 9.924, -4.01], [6.015, 8.506, -4.01], [4.01, 4.253, -4.01], [4.01, 5.671, -2.005], [2.005, 1.418, -2.005], [4.01, 11.341, -2.005], [2.005, 7.088, -2.005], [8.019, 5.671, -2.005], [6.015, 1.418, -2.005], [8.019, 11.341, -2.005], [6.015, 7.088, -2.005], [6.015, 8.506, 0.0], [4.01, 4.253, 0.0], [6.015, 2.835, 0.0], [4.01, 9.924, 0.0], [2.005, 8.506, 0.0], [0.0, 4.253, 0.0], [2.005, 2.835, 0.0], [0.0, 9.924, 0.0], [0.0, 0.0, 2.005], [6.015, 7.088, 2.005], [0.0, 5.671, 2.005], [6.015, 1.418, 2.005], [4.01, 0.0, 2.005], [2.005, 7.088, 2.005], [4.01, 5.671, 2.005], [2.005, 1.418, 2.005], [2.005, 2.835, 4.01], [0.0, 9.924, 4.01], [2.005, 8.506, 4.01], [0.0, 4.253, 4.01], [6.015, 2.835, 4.01], [4.01, 9.924, 4.01], [6.015, 8.506, 4.01], [4.01, 4.253, 4.01], [4.01, 5.671, 6.015], [2.005, 1.418, 6.015], [4.01, 0.0, 6.015], [2.005, 7.088, 6.015], [0.0, 5.671, 6.015], [6.015, 1.418, 6.015], [0.0, 0.0, 6.015], [6.015, 7.088, 6.015], [3.997, 4.133, 7.907], [0.006, 4.168, 7.963], [4.031, 10.022, 8.07], [0.016, 9.993, 8.092], [2.05, 8.597, 7.973], [6.008, 8.545, 8.058], [6.016, 2.733, 8.053], [1.996, 2.717, 8.069], [0.167, 5.797, 9.762], [3.688, 5.421, 9.892], [5.937, 6.988, 10.018], [2.064, 7.279, 9.993], [3.96, 11.357, 10.18], [0.028, 11.401, 10.173], [5.992, 1.45, 10.262], [2.039, 1.588, 10.266], [6.152, 4.229, 11.1], [4.197, 9.721, 12.022], [0.727, 5.554, 12.161], [2.324, 3.613, 11.905], [7.805, 9.873, 12.177], [7.108, 7.501, 12.286], [3.734, 6.837, 12.362], [6.001, 1.955, 13.082], [2.023, 9.547, 13.071], [8.066, 3.383, 13.284], [4.282, 3.799, 13.351], [5.896, 10.851, 13.7], [5.961, 7.443, 14.504], [2.078, 11.604, 14.58], [2.076, 7.548, 14.706], [0.014, 5.605, 15.423], [-0.005, 9.472, 15.589], [4.068, 9.483, 15.641], [4.076, 5.646, 15.742], [4.055, 1.988, 15.77], [0.074, 1.944, 15.796], [6.061, 11.423, 16.638], [2.032, 3.853, 16.739], [6.094, 3.835, 16.76], [2.042, 11.322, 16.903], [2.017, 5.975, 17.782], [6.093, 5.93, 17.815], [6.066, 9.349, 17.85], [2.042, 9.192, 17.834], [6.068, 1.931, 18.071], [2.064, 1.967, 18.087], [4.086, 11.363, 18.989], [0.024, 11.372, 18.998], [4.077, 3.832, 19.096], [0.036, 3.82, 19.105], [4.077, 7.639, 19.152], [0.032, 7.652, 19.167], [6.069, 5.709, 20.157], [2.048, 5.7, 20.139], [6.066, 9.752, 20.29], [2.054, 9.738, 20.264], [6.067, 1.616, 20.425], [2.056, 1.508, 20.46], [6.065, 7.675, 21.374], [2.053, 7.661, 21.369], [6.064, 3.766, 21.393], [2.052, 3.732, 21.364], [4.058, 5.71, 22.377], [0.052, 5.712, 22.383], [4.057, 9.439, 22.499], [0.053, 9.441, 22.508], [4.063, 2.008, 22.548], [0.047, 2.008, 22.553], [6.063, 11.381, 23.348], [2.057, 11.394, 23.339], [6.062, 4.091, 23.771], [2.057, 4.115, 23.775], [6.061, 7.363, 23.734], [2.057, 7.303, 23.77], [6.065, 1.935, 24.746], [2.053, 1.953, 24.746], [6.06, 9.489, 24.757], [2.059, 9.472, 24.708], [4.056, 11.388, 25.773], [0.055, 11.381, 25.779], [4.087, 3.763, 25.923], [0.022, 3.764, 25.92], [4.087, 7.65, 25.923], [0.022, 7.653, 25.916]]}}], "notes_on_the_results": {"notes": ["in its cell the two crystals have mixed, so the interface isn't abrupt: the barrier there is that of the mixed layer found, and not of the contact's own crystal and face, and the interface energy includes the heat of that reaction, as far as this thin cell and short search let it go", "the search could add or remove atoms at the chemical potentials given, as if from a reservoir, and the interface energy includes what that gained; had the two crystals been their only source, with pure elements left over, the same cells would give 0.77 J/m², or less if those elements reacted in turn", "the calculated gap is 0.2 to 0.4 eV narrower than the measured one"]}, "run_times": ["structure search with the learned potential PET-MAD (181 atoms): 452 s on 16 vCPUs (Intel Xeon).", "r²SCAN relaxation in our DFT code (181 atoms): 216 s on 16 vCPUs (AMD EPYC).", "r²SCAN single point in our DFT code (181 atoms): 482 s on 60 vCPUs (AMD EPYC)."]}